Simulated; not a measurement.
{"material": "amorphous B₄₀Mo₃₇W₁₃N₁₀", "nominal_atomic_percent": {"B": 40.0, "Mo": 37.0, "N": 10.0, "W": 13.0}, "how_its_cells_were_made": "The learned potential PET-MAD-S 1.6 cooled 6 melts of about 100 atoms (starting temperature 3700 to 4400 K) at 100 to 120 K/ps, with its pressure corrected to DFT's, to 45% of their starting temperature, and then to 300 K in a few ps. VASP, in r²SCAN at one k-point, without spin, then relaxed each glass's atoms and volume at 0 K. Springs keep nitrogen atoms from pairing while a cell is hot, so a real melt might lose that nitrogen as gas. So fast a quench leaves more disorder than a real glass has, and the composition may really crystallise or unmix.", "cell": "Number 6 of 6. One cell's values scatter about the glass's.", "atoms_in_the_cell": {"B": 40, "Mo": 37, "N": 10, "W": 13}, "structure": {"method": "A learned potential's quench, relaxed in r²SCAN by VASP.", "cubic_cell_side_angstrom": 10.38, "positions_angstrom": {"B": [[8.59, 4.81, 5.12], [10.29, 0.18, 3.22], [3.1, 8.75, 2.18], [7.7, 0.04, 8.2], [10.35, 7.35, 3.46], [0.54, 3.05, 3.24], [6.21, 3.37, 2.85], [9.26, 2.88, 7.38], [9.81, 6.67, 8.41], [8.16, 0.58, 5.4], [8.28, 4.21, 6.76], [2.27, 5.82, 5.21], [2.77, 3.8, 7.9], [0.31, 1.88, 0.01], [7.55, 7.98, 5.69], [4.3, 9.68, 6.6], [4.53, 2.83, 1.39], [5.39, 3.44, 7.43], [8.61, 4.04, 0.94], [1.75, 9.27, 1.21], [0.34, 2.41, 6.59], [10.09, 4.23, 6.46], [7.02, 1.12, 9.27], [0.75, 7.24, 5.16], [5.68, 0.16, 2.51], [8.7, 0.44, 3.73], [2.88, 7.18, 8.06], [3.44, 7.75, 3.6], [7.38, 7.76, 1.8], [4.12, 2.58, 8.18], [8.56, 6.58, 9.61], [6.07, 1.63, 1.63], [1.95, 4.14, 3.1], [8.35, 8.16, 0.21], [7.79, 5.01, 10.17], [1.19, 9.71, 5.89], [5.22, 8.94, 10.1], [3.07, 9.07, 7.88], [4.11, 6.25, 9.1], [7.33, 1.62, 0.47]], "Mo": [[2.07, 5.47, 9.51], [2.96, 2.28, 3.63], [5.17, 7.79, 7.86], [8.68, 2.83, 9.56], [6.48, 5.44, 1.93], [4.33, 9.91, 4.18], [2.85, 7.92, 5.86], [9.15, 6.24, 1.42], [0.15, 5.26, 4.12], [0.22, 7.84, 10.11], [6.85, 9.81, 0.83], [2.28, 1.51, 7.5], [1.79, 6.91, 1.88], [2.88, 2.58, 10.02], [7.24, 2.0, 7.18], [0.75, 8.37, 7.46], [9.77, 0.5, 7.2], [9.05, 0.09, 9.97], [3.96, 0.1, 1.11], [5.08, 7.96, 2.08], [8.06, 8.21, 8.07], [9.09, 1.74, 1.91], [0.96, 1.17, 4.8], [0.39, 3.88, 1.11], [4.15, 5.32, 0.87], [8.38, 3.96, 3.08], [5.38, 7.49, 5.03], [1.91, 3.68, 5.6], [1.68, 0.02, 9.56], [6.39, 7.05, 10.14], [6.38, 4.36, 5.45], [6.71, 1.63, 3.97], [0.68, 3.29, 8.56], [3.24, 8.12, 10.11], [6.73, 5.08, 8.09], [1.34, 1.1, 1.85], [6.6, 9.82, 6.41]], "N": [[3.28, 2.01, 1.59], [4.74, 1.57, 4.14], [2.76, 1.77, 5.59], [4.92, 3.93, 2.42], [0.63, 5.91, 0.54], [0.05, 9.63, 8.82], [2.58, 5.02, 2.14], [5.99, 5.82, 4.0], [5.81, 6.17, 6.63], [6.17, 4.86, 10.2]], "W": [[9.17, 6.55, 6.34], [9.45, 9.08, 5.11], [7.9, 6.66, 3.86], [1.17, 5.79, 7.14], [3.96, 5.43, 6.88], [7.06, 9.23, 3.65], [4.57, 0.21, 8.73], [9.09, 2.61, 5.11], [5.7, 2.88, 9.73], [3.97, 5.45, 3.77], [4.75, 1.66, 6.12], [9.39, 8.95, 2.16], [1.53, 9.03, 3.72]]}}, "density": {"method": "The volume that VASP's r²SCAN gave after the learned potential's quench.", "known_error": "Against 31 measured amorphous metals it was 3% high on average, and its root-mean-square error in a change was 9%.", "g_per_cm3": 9.67}, "resistivity": {"method": "Calculated by the Kubo–Greenwood formula, in r²SCAN without spin, by our plane-wave PAW DFT code, at 500 eV on a shifted 3×3×3 mesh. The formula's delta function is broadened to a half-width of 0.1 eV at 1/e of its height. The conductivity is averaged over the axes. The structure is VASP's relaxed one, with no thermal motion, so the temperature enters only by the Fermi function. Spin–orbit coupling, localisation beyond the cell, and a real sample's impurities, voids and surfaces are left out.", "known_error": "It narrowly missed our bar on 93 measured amorphous metals with under 40% of Mn, Fe and Co. It was about 10% low on average, and the root-mean-square error of the logarithm was 26% (32% among films), against 53% for one constant. By a split made afterwards, the 71 that are based on transition metals give 21% against 28%, with 83% of clearly different pairs in the right order, where our bar is 85%. All ten that measure over 300 µΩ cm came out at 0.4 to 0.7 of that. Only one of the 93 held nitrogen, and none was a boride or phosphide of an early transition metal.", "at_300_k_microohm_cm": 158.0, "at_other_broadenings_microohm_cm": {"0.05 eV": 152.0, "0.2 eV": 164.0, "0.4 eV": 158.0}, "notes_on_the_results": {"cautions": ["Among the checked alloys that were calculated at 100 to 200 µΩ cm, one constant did as well as this method (22%), so a small difference from another such alloy may not be real."]}}, "density_of_states": {"method": "Our sums over the same levels, in r²SCAN without spin, by our plane-wave PAW DFT code, each broadened by exp(−x²/s²) with s = 0.15 eV, and counting both spins.", "known_error": "It wasn't checked against measurements. A measured Sommerfeld coefficient is larger than the bare one, by the electrons' coupling to vibrations and spins.", "at_the_fermi_level_per_ev_and_atom": 0.42}, "run_times": ["r²SCAN ground state and Kubo–Greenwood sums in our DFT code (100 atoms): 96 s on 16 vCPUs (AMD EPYC)."]}